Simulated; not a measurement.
{"formula": "CsRb2ZrCl8", "space_group": "P2/m", "property": "relaxed structure and formation energy", "method": {"name": "r²SCAN+rVV10", "program": "dft"}, "notes": ["A learned potential took the relaxation's first steps, and DFT finished it. No distortion of lower symmetry was looked for, except any that an order of spins or orbitals brings, so the crystal may be unstable against one.", "The hull is built from a list of measured and predicted phases of these elements, in the same method. Most of those were relaxed by a learned potential and then loosely by DFT, which in a few left the potential's cell as it was.", "In our tests the cohesive energies of 22 transition metals missed by 0.4 eV per atom on average, and a compound carries its elements' errors in proportion.", "A label such as Cl1 counts that element's sites, in the structure's order.", "Our list of phases has no other structure of this formula, so none was compared.", "Its gap is called direct or indirect in the zone of the magnetic cell, which is twice as large as the crystal's primitive cell and folds its bands.", "r²SCAN+rVV10 can choose the wrong magnetic order, or give one to a crystal that really has none."], "caution": "Some of these results are doubtful; see the notes after them.", "structure": {"cell": {"a": 5.73, "b": 7.007, "c": 9.324, "beta": 107.1}, "sites": [["Cs", "1a", 0, 0, 0], ["Rb", "2n", 0.3571, 0.5, 0.689], ["Zr", "1c", 0, 0, 0.5], ["Cl", "2m", 0.3572, 0, 0.7286], ["Cl", "2n", 0.2315, 0.5, -0.0009], ["Cl", "4o", 0.1774, 0.2493, 0.3768]], "relaxed_in": "r²SCAN+rVV10", "before_relaxation": {"source": "a calculated one from the Alexandria database", "space_group": "P2/m", "cell": {"a": 5.791, "b": 7.261, "c": 9.828, "beta": 106.26}, "sites": [["Cs", "1a", 0, 0, 0], ["Rb", "2n", 0.3523, 0.5, 0.6917], ["Zr", "1c", 0, 0, 0.5], ["Cl", "2m", 0.3428, 0, 0.7219], ["Cl", "2n", 0.2419, 0.5, 0.0004], ["Cl", "4o", 0.1844, 0.2451, 0.3874]]}}, "values": {"formation_energy_eV_per_atom": -2.14, "energy_above_hull_meV_per_atom": 48, "cohesive_energy_eV_per_atom": 3.72, "band_gap_eV": 0.84, "gap_is_direct": true, "least_direct_gap_eV": 0.84, "density_g_per_cm3": 3.15, "volume_Å3_per_atom": 29.82, "magnetic_order": "antiferromagnetic", "kind_of_order_is_decided_in_this_method": true, "net_moment_μB_per_formula_unit": 0.0, "dimensions_of_bonding": 3, "is_polar": false, "nearest_neighbours_Å": {"Zr–Cl": 2.47, "Cl–Cl": 2.66, "Rb–Cl": 3.16, "Cs–Cl": 3.69}, "neighbours": {"Cs": "12 Cl at 3.69 to 3.81 Å [distorted CsCl₁₂ icosahedron]", "Rb": "10 Cl at 3.16 to 3.52 Å", "Zr": "6 Cl (4 at 2.47 and 2 at 2.48 Å) [ZrCl₆ octahedron]", "Cl1": "1 Zr at 2.48 Å, 2 Rb at 3.52 Å and 2 Cs at 3.69 and 3.81 Å", "Cl2": "1 Cl at 2.66 Å, 2 Rb at 3.16 and 3.18 Å and 2 Cs at 3.75 Å", "Cl3": "1 Zr at 2.47 Å, 3 Rb (1 at 3.29, 1 at 3.40 and 1 at 3.43 Å) and 1 Cs at 3.79 Å"}, "lowest_mixture_of_other_formulas": [{"formula": "Cs2ZrCl6", "space_group": "Fm-3m", "share_of_atoms": 0.375, "formation_energy_eV_per_atom": -2.402, "structure_is_from": "the Materials Project"}, {"formula": "Rb2ZrCl6", "space_group": "Fm-3m", "share_of_atoms": 0.375, "formation_energy_eV_per_atom": -2.348, "structure_is_from": "the Materials Project"}, {"formula": "RbCl3", "space_group": "Pnma", "share_of_atoms": 0.167, "formation_energy_eV_per_atom": -1.3, "structure_is_by_analogy": true}, {"formula": "RbCl", "space_group": "Pm-3m", "share_of_atoms": 0.083, "formation_energy_eV_per_atom": -2.282, "structure_is_from": "the Materials Project"}], "energy_above_that_mixture_meV_per_atom": 48}, "notes_on_the_results": {"notes": ["The formation energy is relative to bcc Cs, bcc Rb, ω-Zr (lower in r²SCAN+rVV10 than its usual form) and Cl₂ molecules.", "The RbCl in the mixture lies 5 meV per atom below its usual form, which is in space group Fm-3m (COD 9009736).", "Where a spin is spread over several atoms, as here, the gap in r²SCAN+rVV10 was typically about half of HSE06's in our tests."], "on_the_method": {"known_error": "On compounds with a large volume per atom in our tests, it missed measured formation enthalpies by 0.06 eV per atom and volumes by 1.7% on average. Its competing phases and elements may have used any of our builds. Put on one zero, their energies agreed within 0.13 meV per atom in nine of ten, but about one magnetic run in fifty ended in another state."}}, "run_times": {"relaxation_and_ground_state": ["The learned potential PET-MAD, first guess at the structure, which DFT may not use (12 atoms): 21 s on 4 vCPUs (Intel Xeon).", "r²SCAN+rVV10 single point, 2 runs (12 atoms): 13 s (48 k-points, light settings) and 26 s (24 k-points, spin-polarised) on 4 vCPUs (Intel Xeon).", "r²SCAN+rVV10 single point, 9 runs (spin-polarised): from 8 s (12 atoms, 48 k-points, light settings) to 52 s (24 atoms, 120 k-points) on 16 vCPUs (Intel Xeon), summing to 3.2 min.", "r²SCAN+rVV10 relaxation, 2 runs (spin-polarised): 30 s (12 atoms, 112 k-points, 6 steps) and 55 s (24 atoms, 24 k-points, 5 steps) on 16 vCPUs (Intel Xeon).", "r²SCAN+rVV10 single point with band energies, 2 runs (24 atoms, 120 k-points, spin-polarised): 89 s (bands at 68 k-points) and 2.0 min (bands at 76 k-points) on 16 vCPUs (Intel Xeon).", "Together these used 2.2 vCPU-hours."]}}